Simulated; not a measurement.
{"formula": "PuGa3", "space_group": "P6_3/mmc", "property": "Bader charges", "method": {"name": "r²SCAN, with Bader's analysis of the density", "program": "our DFT code", "known_error": "In our tests on over 100 crystals, our DFT code's and VASP's mean charges of an element differed by 0.01 e in the median, and by about 0.3 e at most, in perchlorates, where our DFT code's match a calculation with all the electrons."}, "notes": ["A Bader charge is not an oxidation state: in a salt it's usually smaller, and in an alloy it also counts how the atoms share the space.", "Our own script averages the atoms' charges, and gives any maximum of the density on a bond between two like atoms of a non-metal or metalloid to those atoms.", "Electrons between the atoms, as in an electride, count as an atom's unless the density has a maximum there.", "The values leave out spin–orbit coupling.", "The remaining notes are on the crystal's structure and ground state.", "A partly filled 5f shell has several states in r²SCAN, and a calculation can end in one that is up to 0.1 eV per atom above the lowest, with another gap and another ranking of the magnetic orders. In our tests, r²SCAN's volumes for metals with moments on plutonium ran from 6% too small to 10% too large.", "The ground state's moments on plutonium are the spins alone, without the orbital moments that spin–orbit coupling brings. The real moments on plutonium, and their order, may be quite different, and in many such metals they vanish.", "DFT can miss strong correlation in the 5f bands of plutonium, so the real states at the Fermi level may be quite different.", "r²SCAN can give a metal moments that are too large, or that the real one lacks, and can choose the wrong order."], "caution": "The crystal's structure or ground state is in some doubt; see the notes after the results.", "values": {"mean_charges_e": {"Pu": 1.17, "Ga": -0.39}, "mean_basin_volumes_Å3": {"Pu": 21.7, "Ga": 18.8}}, "structure": {"cell": {"a": 6.31, "c": 4.523}, "sites": [["Pu", "2c", "1/3", "2/3", 0.25], ["Ga", "6h", 0.8531, 0.7062, 0.25]], "relaxed_in": "r²SCAN", "starting_structure": "a calculated one from the Materials Project"}, "ground_state": {"method": "r²SCAN", "program": "our DFT code", "energy_above_hull_meV_per_atom": 0, "magnetic_order": "antiferromagnetic"}, "notes_on_the_results": {"notes": ["The remaining notes are on the crystal's structure and ground state.", "In its magnetic order, a distortion strains the crystal by up to 0.4% and shifts atoms by up to 0.02 Å, which is averaged out in the structure that is given.", "Spin–orbit coupling takes the ground state's density of states at the Fermi level from 0.67 to 0.98 per eV per atom. So large a change may come from a sharp peak, and is then unreliable."]}, "run_times": {"this_property": ["Our DFT code, r²SCAN single point with Bader charges (16 atoms, 288 k-points, spin-polarised): 48 s on 16 vCPUs (AMD EPYC)."]}}